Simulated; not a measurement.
{"formula": "Sr4Sb2S", "space_group": "Cmce", "property": "band gap under pressure", "method": {"name": "r²SCAN+rVV10, from cells of slightly less and more volume with the shape and atoms relaxed, at 0 K", "program": "dft", "known_error": "In our tests of r²SCAN on nine mostly stiff crystals without moments, the gap's dE/d ln V was on average 1.0 eV from the measured one and its dE/dP 7 meV per GPa, though a soft crystal's error per GPa can be many times that."}, "notes": ["The slopes leave out spin–orbit coupling, which can change them.", "The remaining notes are on the crystal's structure and ground state.", "The gap in r²SCAN+rVV10 is typically 20 to 30% too narrow, by our tests.", "With spin–orbit coupling a gap in r²SCAN+rVV10 is usually too narrow, so it needn't be nearer the real one than the gap without."], "caution": "Some of these results are doubtful; see the notes after them.", "values": {"gap_slope_with_pressure_meV_per_GPa": -33.3, "gap_slope_with_log_volume_eV": 1.16, "least_direct_gap_slope_with_log_volume_eV": null, "hydrostatic_bulk_modulus_GPa": 34.9}, "structure": {"cell": {"a": 7.477, "b": 16.619, "c": 8.2}, "sites": [["Sr", "8e", 0.25, 0.022, 0.25], ["Sr", "8f", 0, 0.1793, 0.9169], ["Sb", "8f", 0, 0.1322, 0.528], ["S", "4a", 0, 0, 0]], "relaxed_in": "r²SCAN+rVV10", "starting_structure": "a calculated one from the Alexandria database"}, "ground_state": {"method": "r²SCAN+rVV10", "program": "dft", "energy_above_hull_meV_per_atom": 78, "band_gap_eV": 1.37, "band_gap_with_spin_orbit_eV": 1.25, "magnetic_order": "none"}, "notes_on_the_results": {"notes": ["With 2% less and more volume (steps of 0.02 in ln V), and the shape and atoms relaxed, the pressure changes by +0.72 and −0.67 GPa, which is a bulk modulus of 34.9 GPa. Each 1% of volume changes a by 0.45%, b by 0.37% and c by 0.18%.", "The r²SCAN+rVV10 gap changes by −24 meV when squeezed and by +22 meV when stretched, so dE/d ln V is 1.16 eV and dE/dP is −33.3 meV per GPa.", "The least direct gap changes by +12 meV when squeezed and by −23 meV when stretched. Those make no single slope. The squeezed side alone gives a dE/d ln V of −0.60 eV and the stretched side −1.17, and neither counts as a result."]}, "run_times": {"this_property": ["r²SCAN+rVV10 relaxation in a fixed cell, 6 runs (14 atoms, 90 k-points): from 12 s (3 steps) to 23 s (4 steps) on 16 vCPUs (AMD EPYC), summing to 1.8 min.", "r²SCAN+rVV10 single point with band energies, 3 runs (14 atoms, 3×3×3 k-mesh): from 8 s (bands at 27 k-points) to 9 s (bands at 24 k-points) on 16 vCPUs (AMD EPYC), summing to 26 s.", "Together these used 36 vCPU-minutes."]}}